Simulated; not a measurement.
{"formula": "Co2Pt3", "space_group": "I4/mmm", "property": "surface energy and work function", "of": {"face": "(0 0 1)", "termination": "Pt, with Co at 1.80 Å beneath it as cut"}, "method": {"name": "r²SCAN on a slab", "program": "dft", "known_error": "In our r²SCAN tests on four faces of Fe and Ni, work functions were 0.25 to 1.0 eV too low, and Fe's mean surface energy matched measurement; other magnets' are untested."}, "notes": ["The slab was started in the crystal's magnetic order, and no other was tried at the face.", "The surface stress is rough: in our test on one face of a metal, it went from 0.8 to 1.9 N/m with the mesh and the thickness.", "The moments are sizes, for each element's outermost atoms, however deep those lie. Each is within a sphere whose radius is about 0.4 of its atom's shortest bond, so a change in that bond at the face changes the value by that alone.", "The cut breaks 54.9 Pt–Pt (2.86 Å) bonds per nm², for the two new faces together.", "The slab is bare and stoichiometric. A learned potential (PET-OMat) chose its cut and starting positions, from which r²SCAN relaxed it. A reconstruction may have been missed, and no other thickness was tried.", "The values leave out spin–orbit coupling.", "The remaining notes are on the crystal's structure and ground state.", "r²SCAN puts the magnetic metals Cr, Fe and Co too low in energy beside many of their compounds, so one that has been made can seem unstable, most of all where that element is among its competing phases.", "r²SCAN can give a metal moments that are too large, or that the real one lacks, and can choose the wrong order."], "structure": {"cell": {"a": 2.699, "c": 18.881}, "sites": [["Co", "4e", 0, 0, 0.4016], ["Pt", "2a", 0, 0, 0], ["Pt", "4e", 0, 0, 0.1936]], "relaxed_in": "r²SCAN", "starting_structure": "a calculated one from the Alexandria database", "slab": {"atoms": 10, "thickness_A": 18.9, "surface_cell": {"a": 2.7, "b": 2.7, "gamma": 90.0}}}, "values": {"surface_energy_J_per_m2": 1.64, "work_function_eV": 5.17, "tensile_surface_stress_averaged_over_directions_N_per_m": 1.7, "outer_atoms_move_out_from_slab_middle_A": {"Pt": -0.02}, "moment_within_spheres_of_topmost_atoms_μB": {"Pt": 0.34, "Co": 2.26}, "their_moment_within_spheres_in_the_crystal_μB": {"Pt": 0.34, "Co": 2.24}}, "ground_state": {"method": "r²SCAN", "program": "dft", "energy_above_hull_meV_per_atom": 1, "magnetic_order": "ferromagnetic"}, "run_times": {"this_property": ["The learned potential PET-OMat, first guess at the structure, which DFT may not use (5 atoms): 10 s on 4 vCPUs (Intel Xeon).", "The learned potential PET-OMat, screening and relaxations of candidate slabs, 3 runs (at most 96 atoms): from 20 s (1 face) to 2.1 min (14 faces) on 16 vCPUs, summing to 3.0 min.", "r²SCAN relaxation in a fixed cell (25 atoms, 56 k-points, spin-polarised, cell with vacuum, 5 steps): 7 s on one H100 GPU.", "r²SCAN single point (25 atoms, 105 k-points, spin-polarised, cell with vacuum): 99 s on 16 vCPUs (AMD EPYC).", "r²SCAN single point, 2 runs (5 atoms, spin-polarised): 95 s (3,087 k-points) and 1.9 min (3,150 k-points) on 4 vCPUs (Intel Xeon).", "r²SCAN relaxation in a fixed cell, 2 runs (spin-polarised, cell with vacuum): 31 s (10 atoms, 196 k-points, 5 steps) and 4.0 min (20 atoms, 56 k-points, 8 steps) on 16 vCPUs.", "r²SCAN single point, 3 runs (spin-polarised): from 11 s (10 atoms, 441 k-points, cell with vacuum) to 4.3 min (20 atoms, 126 k-points, cell with vacuum) on 16 vCPUs, summing to 5.0 min.", "Together these used 4.0 vCPU-hours and 7 s of an H100.", "These runs were for 3 cuts of its faces together."]}}